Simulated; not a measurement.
{"formula": "RbGa(SeO4)2", "space_group": "P-3", "property": "electric field gradients and quadrupole couplings", "method": {"name": "r²SCAN", "program": "dft", "known_error": "In our tests on 74 crystals, 83 quadrupole couplings of various elements lay typically 10% from the measured ones, and within 25% four times in five, though small ones can be far off."}, "notes": ["The gradients are for atoms at rest. Vzz is the tensor's principal value of largest size. A coupling is the size of eQVzz/h, for the isotope's tabulated quadrupole moment Q (Stone, IAEA, INDC(NDS)-0833, 2021). A site's number counts its element's sites in the structure's order.", "The remaining notes are on the crystal's structure and ground state.", "The gap in r²SCAN is typically 20 to 30% too narrow, by our tests."], "values": {"sites": {"Rb": {"Vzz_1e21_V_per_m2": 4.59, "asymmetry": 0.0, "isotope": "87Rb", "quadrupole_coupling_size_MHz": 14.8, "highest_NQR_line_MHz": 7.42}, "Ga": {"Vzz_1e21_V_per_m2": -0.66, "asymmetry": 0.0, "Vzz_axis": "along c", "isotope": "69Ga", "quadrupole_coupling_size_MHz": 2.73, "highest_NQR_line_MHz": 1.36}, "Se": {"Vzz_1e21_V_per_m2": -7.1, "asymmetry": 0.0}, "O1": {"Vzz_1e21_V_per_m2": 18.0, "asymmetry": 0.0, "isotope": "17O", "quadrupole_coupling_size_MHz": 11.1, "highest_NQR_line_MHz": 3.34}, "O2": {"Vzz_1e21_V_per_m2": 17.8, "asymmetry": 0.27, "isotope": "17O", "quadrupole_coupling_size_MHz": 11.0, "highest_NQR_line_MHz": 3.26}}}, "structure": {"cell": {"a": 4.948, "c": 8.611}, "sites": [["Rb", "1a", 0, 0, 0], ["Ga", "1b", 0, 0, 0.5], ["Se", "2d", "1/3", "2/3", 0.3021], ["O", "2d", "1/3", "2/3", 0.1144], ["O", "6g", 0.0345, 0.3336, 0.3634]], "relaxed_in": "r²SCAN", "starting_structure": "a calculated one from the Alexandria database"}, "ground_state": {"method": "r²SCAN", "program": "dft", "energy_above_hull_meV_per_atom": 0, "magnetic_order": "none"}, "notes_on_the_results": {"notes": ["By Löwdin's projections, Ga's p orbital along the axis of Vzz holds 0.43 electrons, and the two across it 0.41 each on average. These counts move charge from anions to cations, so they compare only between sites with like neighbours, and to about 0.03 electron. In our tests an imbalance of under 0.2 electron followed the gradient poorly."]}, "run_times": {"this_property": ["r²SCAN single point with electric field gradients (12 atoms, 243 k-points): 12 s on 4 vCPUs (Intel Xeon).", "r²SCAN single point (12 atoms, 243 k-points): 16 s on 4 vCPUs (Intel Xeon).", "Together these used 1.9 vCPU-minutes."]}}